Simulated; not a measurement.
{"formula": "Tl4Br3F2", "space_group": "C2/m", "property": "electric field gradients and quadrupole couplings", "method": {"name": "r²SCAN+rVV10", "program": "dft", "known_error": "In our tests on 74 crystals, 83 quadrupole couplings of various elements lay typically 10% from the measured ones, and within 25% four times in five, though small ones can be far off."}, "notes": ["The gradients are for atoms at rest. Vzz is the tensor's principal value of largest size. A coupling is the size of eQVzz/h, for the isotope's tabulated quadrupole moment Q (Stone, IAEA, INDC(NDS)-0833, 2021). A site's number counts its element's sites in the structure's order.", "Spin–orbit coupling is left out, which can move the gradients at and beside Tl. In our tests it moved some heavy elements' by next to nothing, and Bi's in Bi₂Se₃ by over half.", "We haven't compared a gradient at Tl1 and Tl2 with measurement, so the known error doesn't cover it."], "caution": "Some of these results are doubtful; see the notes after them.", "values": {"sites": {"Tl1": {"Vzz_1e21_V_per_m2": 7.29, "asymmetry": 0.45}, "Tl2": {"Vzz_1e21_V_per_m2": -5.81, "asymmetry": 0.44}, "Br1": {"Vzz_1e21_V_per_m2": 18.5, "asymmetry": 0.93, "Vzz_axis": "at 43° to its shortest bond (to Tl)", "isotope": "79Br", "quadrupole_coupling_size_MHz": 138, "highest_NQR_line_MHz": 78.3}, "Br2": {"Vzz_1e21_V_per_m2": -8.91, "asymmetry": 0.96, "Vzz_axis": "at 78° to its shortest bond (to Tl)", "isotope": "79Br", "quadrupole_coupling_size_MHz": 66.5, "highest_NQR_line_MHz": 38.1}, "F": {"Vzz_1e21_V_per_m2": 2.52, "asymmetry": 0.14}}}, "structure": {"cell": {"a": 14.108, "b": 4.204, "c": 9.684, "beta": 120.5}, "sites": [["Tl", "4i", 0.1061, 0, 0.421], ["Tl", "4i", 0.3152, 0, 0.8904], ["Br", "2a", 0, 0, 0], ["Br", "4i", 0.3689, 0, 0.2751], ["F", "4i", 0.3115, 0, 0.6406]], "relaxed_in": "r²SCAN+rVV10", "starting_structure": "a calculated one from the Alexandria database"}, "ground_state": {"method": "r²SCAN+rVV10", "program": "dft", "energy_above_hull_meV_per_atom": 70, "magnetic_order": "none"}, "notes_on_the_results": {"notes": ["By Löwdin's projections, Br1's p orbital along the axis of Vzz holds 1.64 electrons, and the two across it 1.79 each on average; Br2's p orbital along the axis of Vzz holds 1.81 electrons, and the two across it 1.73 each on average. These counts move charge from anions to cations, so they compare only between sites with like neighbours, and to about 0.03 electron. In our tests an imbalance of under 0.2 electron followed the gradient poorly.", "At Tl1, Tl2 and F, a coarser mesh of k-points may change the gradient by up to a quarter, or by 0.04 × 10²¹ V/m² where it is small.", "Where the asymmetry is near 1, Vzz's sign and axis say little."]}, "run_times": {"this_property": ["r²SCAN+rVV10 single point with electric field gradients, 2 runs (9 atoms): 32 s (800 k-points) and 38 s (1,600 k-points) on 16 vCPUs (Intel Xeon).", "r²SCAN+rVV10 single point (9 atoms, 400 k-points): 19 s on 16 vCPUs (Intel Xeon).", "Together these used 24 vCPU-minutes."]}}